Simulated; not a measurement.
{"formula": "Cd3ZnTe4", "space_group": "P-43m", "property": "point defect", "of": {"defect": "Te vacancy"}, "method": {"name": "HSE06 supercell at one k-point, with the atoms relaxed from where r²SCAN+rVV10 left them after a search in PBEsol, and corrected for its size, with r²SCAN+rVV10's changes of energy in a larger supercell of 96 atoms", "program": "VASP 6.6.1, with our DFT code for the band gap and the permittivities, and pydefect 0.10.1 for the correction", "known_error": "Seven anion vacancies' levels were 0.5 eV from measured ones on average; those tests had no larger supercell and no relaxation in the hybrid."}, "notes": ["Charges from +2 to −4 were calculated, in a supercell of 48 atoms whose images lie 11.1 Å apart. There, at one mean-value k-point, away from Γ, VASP relaxed 21 defect structures with PBEsol, and then, with r²SCAN+rVV10, the best at each charge that the defect held. A relaxation stops, often at its first step in the second functional, once it is predicted to gain under 4 meV more in the first or 8 meV in the second, and that gain is counted. One that runs out of steps may have up to 50 meV left. The size correction (after Kumagai and Oba) uses a static permittivity of 10.5.", "Only the nearest neighbours are listed, so longer bonds may be left out.", "The remaining notes are on the crystal's structure and ground state.", "The gap in r²SCAN+rVV10 is typically 20 to 30% too narrow, by our tests.", "With spin–orbit coupling a gap in r²SCAN+rVV10 is usually too narrow, so it needn't be nearer the real one than the gap without."], "values": {"host_band_gap_eV": 1.71, "stable_charges": [2, 0], "transition_levels": [{"charges": "+2/0", "above_valence_band_eV": 0.86, "below_conduction_band_eV": 0.86}]}, "structure": {"cell": {"a": 6.406}, "sites": [["Cd", "3c", 0, 0.5, 0.5], ["Zn", "1a", 0, 0, 0], ["Te", "4e", 0.2393, 0.2393, 0.2393]], "relaxed_in": "r²SCAN+rVV10", "starting_structure": "an ordered model of a disordered alloy, made by putting other elements into a structure from the Materials Project or the Crystallography Open Database and relaxing it with the learned potential PET-OMat"}, "ground_state": {"method": "r²SCAN+rVV10", "program": "our DFT code", "energy_above_hull_meV_per_atom": 8, "magnetic_order": "none"}, "notes_on_the_results": {"notes": ["VASP then relaxed the perfect cell and eight of the defect's structures in HSE06, on the same lattice but without dispersion forces. The perfect cell's atoms moved by up to 0.01 Å, which gained 0.01 eV, and the defect's structures were given the same moves beforehand. The valence-band top is the perfect cell's highest level, moved by r²SCAN's step from its k-point to the true top, and the gap of 1.7 eV is HSE06's by our DFT code. These values leave out spin–orbit coupling, which narrows the ground state's gap by 0.26 eV.", "With r²SCAN+rVV10, VASP also relaxed the states that are stable or nearly so in a larger supercell, of 96 atoms whose images lie 15.7 Å apart, and corrected them likewise. That changed their energies by −0.02 eV at +2, +0.04 eV at +1, −0.11 eV at 0, −0.05 eV at −1 and −0.09 eV at −2. HSE06 wasn't run in that cell, and its energies at those charges are given the same changes.", "As the Fermi level rises through the gap, the defect's charge goes from +2 to 0. (+2/0) lies 0.86 eV above the valence-band top and 0.86 eV below the conduction-band bottom. It takes more than one electron at once (negative U), and there the charge +1 lies 0.67 eV higher. No negative state was found to be stable in the gap (though the crossing (0/−2) lies only 0.04 eV inside the conduction band).", "Counting from the valence-band top, the study from r²SCAN+rVV10's energies, in the same gap, has (+2/0) at 0.61 eV; (0/−2) at 1.58 eV.", "At a charge of +2, its nearest Zn (at first 2.66 Å away) moves about 0.7 Å outwards, and its 3 nearest Cd (at first 2.81 Å away) move about 0.6 Å outwards. At a charge of 0, its nearest Zn (at first 2.66 Å away) moves about 0.7 Å outwards, and its 3 nearest Cd (at first 2.81 Å away) move about 0.7 Å inwards.", "At a charge of −2 it can rearrange, but the best such structure that was found misses being stable by 0.08 eV where it comes nearest: one Cd atom nearby moves 1.7 Å towards the site, and then has 1 Zn at 2.63 Å, 2 Te at 3.09 to 3.11 Å and 1 Cd at 3.32 Å, while 2 other Cd atoms move 0.8 to 0.9 Å towards the site.", "The defect's own relaxation in HSE06 gained 0.01 eV at +2, 0.01 eV at +1, 0.01 eV at 0, 0.01 eV at −1, 0.01 eV at −2, 0.01 eV at −3 and 0.01 eV at −4."]}, "run_times": {"this_property": ["Our DFT code, r²SCAN single point, 2 runs (8 atoms): 6 s (32 k-points) and 8 s (128 k-points) on 4 vCPUs (AMD EPYC).", "Our DFT code, r²SCAN single point with band energies, 3 runs (8 atoms): from 8 s (32 k-points, bands at 19 k-points) to 10 s (5×5×5 k-mesh, bands at 4 k-points) on 4 vCPUs (AMD EPYC), summing to 26 s.", "Our DFT code, HSE06 single point with band energies (8 atoms, 54 k-points, bands at 1 k-point): 37 s on 16 vCPUs (AMD EPYC).", "Our DFT code, r²SCAN DFPT Γ-point phonons, permittivity and Born charges with their ground state (8 atoms, 5×5×5 k-mesh, 7×7×7 k-mesh for the density and further k-points of its own for the field's response): 77 s on 16 vCPUs (AMD EPYC).", "pydefect, finite-size charge corrections, 38 runs: 1 to 3 s each on 4 vCPUs (AMD EPYC), summing to 78 s.", "Its runs, timed or not, include those on the perfect crystal, and the semilocal search for the defect's structures."]}}